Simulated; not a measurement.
{"formula": "AlAsSe4", "space_group": "C2/c", "property": "effective masses", "method": {"name": "r²SCAN+rVV10 without spin–orbit coupling or phonons, as the bare bands' conductivity masses, averaged over each edge's carriers at 300 K", "program": "The DFT code and BoltzTraP2 26.3.1", "known_error": "In our tests against HSE06 with spin–orbit coupling, r²SCAN's mean masses were 8% off for the electrons of 12 semiconductors and 13% off for the holes of nine, which were mostly too light."}, "notes": ["A carrier's mass is the harmonic mean over directions.", "The distance to the next band is the least at one k-point, among the states within 0.1 eV of the edge.", "Coordinates of k are in the reciprocal axes of the conventional cell."], "caution": "Some of these results are doubtful; see the notes after them.", "structure": {"cell": {"a": 11.114, "b": 6.127, "c": 11.17, "beta": 113.77}, "sites": [["Al", "4e", 0, 0.0677, 0.25], ["As", "4e", 0, 0.5663, 0.25], ["Se", "8f", 0.0464, 0.1906, 0.925], ["Se", "8f", 0.1757, 0.3264, 0.2941]], "relaxed_in": "r²SCAN+rVV10", "starting_structure": "a calculated one from the Alexandria database"}, "values": {"electron_mass_mₑ": 0.73, "electron_masses_by_direction_mₑ": {"at 8° from [10−1]": 0.45, "at 8° from [101]": 0.91, "along b": 1.2}, "electron_density_of_states_mass_mₑ": 0.76, "effective_density_of_conduction_states_at_300_K_per_cm3": 1.7e+19, "conduction_bottom_at": "zone-boundary point k = (1, 0, 0)", "distance_to_the_next_conduction_band_eV": 0.9, "hole_mass_mₑ": 2.5, "hole_masses_by_direction_mₑ": {"along b": 2.2, "at 18° from a": 2.3, "at 18° from the normal to the ab plane": 3.4}, "hole_density_of_states_mass_mₑ": 3.9, "effective_density_of_valence_states_at_300_K_per_cm3": 1.9e+20, "valence_top_at": "near k = (0.69, 0, −0.23)", "distance_to_the_next_valence_band_eV": 0.0}, "ground_state": {"method": "r²SCAN+rVV10", "program": "dft", "energy_above_hull_meV_per_atom": 110, "magnetic_order": "none"}, "notes_on_the_results": {"notes": ["HSE06 puts the valence top at Γ, so the holes' masses may differ from these.", "The remaining notes are on the crystal's structure and ground state.", "The crystal's relaxation began in space group P-1 with 12 atoms in the primitive cell, and ended within 0.03 Å of the higher symmetry of space group C2/c.", "At its size, the gap in r²SCAN+rVV10 is typically 20 to 40% too narrow, by our tests, and can be under half the real one."]}, "run_times": {"this_property": ["r²SCAN+rVV10 single point with band energies, 6 runs (12 atoms, 75 k-points): from 9 s (bands at 1 k-point) to 25 s (bands at 320 k-points) on 16 vCPUs (AMD EPYC), summing to 1.9 min.", "BoltzTraP2, band interpolation and Boltzmann transport (12 atoms, 5 bands, 593 irreducible k-points): 6 s on 4 vCPUs (AMD EPYC).", "Together these used 31 vCPU-minutes."]}}